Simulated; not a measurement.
{"formula": "ZnCoGeO4", "space_group": "P4_122", "property": "dielectric response", "method": {"name": "r²SCAN+U (U = 2.3 eV on Co) finite displacements for the vibrations and the Born charges, by forces and Berry phases, and HSE06 perturbation theory for the electronic permittivity, at 0 K, in its magnetic order and averaged over that order's domains", "program": "dft", "known_error": "In our tests of this method on magnetic insulators in which HSE06 gave a value, most of them with a U, the electronic permittivity was typically 5% from the measured one (12 crystals, whose mean errors reached 10%), and the static one typically 7% (15, many measured at room temperature, whose mean errors reached 21%)."}, "notes": ["Perturbation theory here doesn't take r²SCAN with spin, so the electronic permittivity is HSE06's, on the same structure.", "The indices and the reflectance, at normal incidence, hold well below the gap and above the vibrations, and the polarisability is by Clausius and Mossotti's relation. A single permittivity is a mean over directions, and the single index and the reflectance follow from the mean electronic permittivity. The principal indices are listed lowest first, and the birefringence is their spread.", "Tensors have x along a and y in the plane of a and b, and a Born tensor is that of the atom at its site's listed position, with a row for each direction of the field. An element's sites are numbered in the structure's order.", "The listed frequencies are harmonic, at Γ and transverse, with each degenerate set given once. Stability away from Γ wasn't calculated.", "The static permittivity is for a cell that keeps its shape, so it leaves out any part from a piezoelectric strain.", "The remaining notes are on the crystal's structure and ground state.", "In our tests on oxides, the gap in r²SCAN with a U missed measured ones by 0.5 eV on average, and was about as often too wide as too narrow.", "r²SCAN+U can choose the wrong magnetic order, or give one to a crystal that really has none."], "values": {"static_permittivity": 10.1, "electronic_permittivity": 3.82, "ionic_permittivity": 6.3, "refractive_index": 1.95, "principal_refractive_indices": [1.953, 1.953, 1.955], "birefringence": 0.002, "reflectance_below_the_gap": 0.104, "electronic_polarisability_Å3_per_formula_unit": 8.4, "static_permittivity_tensor": [[9.68, 0, 0], [0, 9.68, 0], [0, 0, 11.0]], "electronic_permittivity_tensor": [[3.81, 0, 0], [0, 3.81, 0], [0, 0, 3.82]], "born_charges_e": [{"site": "Zn", "mean": 2.3, "tensor": [[2.31, -0.02, 0.08], [-0.02, 2.31, -0.08], [0.02, -0.02, 2.26]]}, {"site": "Co", "mean": 2.05, "tensor": [[2.27, 0, -0.38], [0, 1.69, 0], [-0.36, 0, 2.2]]}, {"site": "Ge", "mean": 3.84, "tensor": [[4.09, 0, 0.55], [0, 3.66, 0], [0.59, 0, 3.77]]}, {"site": "O1", "mean": -2.03, "tensor": [[-2.14, -0.18, -0.16], [-0.14, -2.02, 0.05], [-0.19, 0.01, -1.91]]}, {"site": "O2", "mean": -2.07, "tensor": [[-1.85, 0.19, -0.11], [0.16, -2.15, -0.1], [-0.11, -0.06, -2.2]]}], "infrared_active_frequencies_cm-1": [126, 145, 162, 164, 172, 174, 179, 191, 222, 231, 257, 288, 318, 325, 325, 374, 383, 397, 415, 416, 443, 451, 492, 526, 530, 549, 591, 599, 611, 660, 698], "permittivity_that_each_adds": [0.01, 0.01, 0.04, 0.11, 0.42, 0.2, 0.0, 0.0, 0.02, 0.03, 0.34, 0.0, 0.66, 0.0, 0.31, 0.16, 0.75, 0.39, 0.32, 1.11, 0.34, 0.0, 0.44, 0.3, 0.0, 0.07, 0.22, 0.02, 0.02, 0.0, 0.0], "other_optical_frequencies_cm-1": [122, 123, 126, 150, 167, 171, 204, 214, 264, 272, 277, 341, 344, 359, 366, 395, 405, 437, 468, 504, 516, 525, 537, 546, 557, 606, 620, 647, 708, 717], "highest_polar_longitudinal_frequency_cm-1": 705}, "structure": {"cell": {"a": 5.949, "c": 8.215}, "sites": [["Zn", "4c", 0.2511, 0.2511, 0.375], ["Co", "4a", 0, 0.2462, 0], ["Ge", "4b", 0.5, 0.2477, 0], ["O", "8d", 0.0321, 0.2724, 0.7473], ["O", "8d", 0.2709, 0.4794, 0.982]], "relaxed_in": "r²SCAN+U (U = 2.3 eV on Co)", "starting_structure": "a calculated one from the Open Quantum Materials Database"}, "ground_state": {"method": "r²SCAN+U", "program": "dft", "energy_above_hull_meV_per_atom": 0, "magnetic_order": "antiferromagnetic"}, "notes_on_the_results": {"notes": ["Of the 6.30 that the ions add to the mean permittivity, 1.11 comes from the vibration at 416 cm⁻¹ (kinetic energy 82% O and 11% Ge), 0.75 from that at 383 cm⁻¹ (69% O and 23% Ge) and 0.66 from that at 318 cm⁻¹ (34% Co, 29% Ge, 21% O and 16% Zn). The lowest vibration that adds 0.1 or more is at 164 cm⁻¹ (67% Zn and 21% Ge), and adds 0.11. The polar vibrations' mean frequency, weighted by what each adds and taken over inverse squares, is 314 cm⁻¹.", "The lowest optical vibration's kinetic energy is 52% Zn, 25% Co, 13% Ge and 11% O, and the highest one's 100% O.", "A comparison in PBEsol, with a U of 3.32 eV on Co, on the crystal relaxed again, gave no result. One of its runs stopped before its end. That relaxation, and any run in PBEsol with phonons or Berry phases, count in this record's times, but not in its values."]}, "run_times": {"this_property": ["r²SCAN+U finite-difference Γ-point phonons with their ground state (56 atoms, 36 k-points, spin-polarised): 1.9 h on 16 vCPUs (AMD EPYC).", "r²SCAN+U single point with Berry-phase polarisation, 43 runs (56 atoms, 4×4×4 k-mesh, spin-polarised): 89 s to 13 min each on 16 vCPUs, summing to 5.3 h.", "HSE06 single point (56 atoms, 3×3×3 k-mesh, spin-polarised): 21 min on 16 vCPUs (AMD EPYC).", "HSE06 DFPT permittivity and Born charges with their ground state (56 atoms, 3×3×3 k-mesh, further k-points of its own for the field's response, spin-polarised): 38 min on 32 vCPUs (Intel Xeon).", "PBEsol+U single point, 2 runs (56 atoms, 3×3×3 k-mesh, spin-polarised): 16 to 19 s each on 16 vCPUs.", "PBEsol+U search for the lowest filling of the orbitals (56 atoms, 4 k-points, spin-polarised, light settings): 2.5 min on 16 vCPUs (AMD EPYC).", "PBEsol+U relaxation, 2 runs (56 atoms, spin-polarised): 49 s (96 k-points, 2 steps) and 58 s (3×3×3 k-mesh, 7 steps) on 16 vCPUs.", "PBEsol+U single point with band energies, 2 runs (56 atoms, 96 k-points, spin-polarised): 96 s (bands at 22 k-points) and 2.7 min (bands at 52 k-points) on 16 vCPUs (Intel Xeon).", "PBEsol+U DFPT Γ-point phonons, permittivity and Born charges with their ground state, unfinished (56 atoms, 36 k-points, spin-polarised): 7.5 h on 32 vCPUs (Intel Xeon).", "Together these used 383 vCPU-hours."]}}